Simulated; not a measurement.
{"formula": "YNiGe3", "space_group": "Cmmm", "property": "relaxed structure and ground state", "method": {"name": "r²SCAN+D3", "program": "dft", "in_general": "The crystal is relaxed with density functional theory in a plane-wave PAW code, using r²SCAN+D3, with spin. That is r²SCAN, a meta-GGA functional, with the D3(BJ) correction for dispersion forces. DFT starts from a learned potential's guess (PET-MAD or PET-OMat) where that lies near the starting structure, and from the starting structure too where the guess goes far. A few collinear magnetic orders are tried wherever a moment survives, and the relaxation keeps the starting symmetry unless such an order lowers it. All this is at 0 K, for perfectly ordered crystals, without zero-point energy, spin–orbit coupling or a Hubbard U. D3 adds an attraction between pairs of atoms, whose strength goes by their elements and their numbers of neighbours. It is used with Becke–Johnson damping and without its three-body term. D4 has one, but its pair terms differ too, since they depend on charges and have other fitted numbers. In the binding between layers, chains or molecules, that difference outweighed the triples in about half of 38 crystals that we compared. For some elements the pairs' strength can change abruptly with the number of neighbours, which put steps of up to 75 meV per atom in the energies of their measured crystals as we scaled the cells. Such steps turned up with Cr, Mn, Fe, Co, Ni, Ge, Mo, Tc, Ru, Pd, In, Sn, W, Re, Tl and Pb, though seldom with some of them."}, "notes": ["The dispersion term of r²SCAN+D3 can change abruptly with an atom's number of neighbours. As we scaled measured crystals' cells, this put steps of up to 15 meV per atom in the energies of some with Ni, and of up to 5 meV per atom in the energies of some with Ge. We didn't check this crystal or its elements' references for such a step. One could make its cell and energy wrong."], "structure": {"cell": {"a": 4.05, "b": 21.402, "c": 4.055}, "sites": [["Y", "4i", 0, 0.1685, 0], ["Ni", "4j", 0, 0.3898, 0.5], ["Ge", "4i", 0, 0.4429, 0], ["Ge", "4j", 0, 0.0573, 0.5], ["Ge", "4j", 0, 0.2836, 0.5]], "relaxed_in": "r²SCAN+D3", "starting_structure": "a calculated one from the Materials Project", "before_relaxation": {"space_group": "Cmmm", "cell": {"a": 4.066, "b": 21.508, "c": 4.088}, "sites": [["Y", "4i", 0, 0.1687, 0], ["Ni", "4j", 0, 0.39, 0.5], ["Ge", "4i", 0, 0.4427, 0], ["Ge", "4j", 0, 0.0573, 0.5], ["Ge", "4j", 0, 0.2839, 0.5]]}}, "values": {"volume_Å3_per_atom": 17.57, "density_g_per_cm3": 6.91, "formation_energy_eV_per_atom": -0.636, "band_gap_eV": 0.0, "magnetic_order": "none"}, "notes_on_the_results": {"notes": ["Relaxed YNiGe₃: space group Cmmm, 10 atoms in the primitive cell, 17.57 Å³ per atom, 6.91 g/cm³", "Neighbours: Y has 10 Ge (4 at 3.04, 4 at 3.13 and 2 at 3.19 Å) and 4 Ni at 3.13 Å. Ni has 5 Ge (1 at 2.27 and 4 at 2.32 Å) and 4 Y at 3.13 Å. Ge1 has 2 Ni at 2.32 Å, 1 Ge at 2.44 Å and 2 Y at 3.13 Å [4 more Ge at 2.87 Å]. Ge2 has 2 Ni at 2.32 Å, 1 Ge at 2.45 Å and 2 Y at 3.13 Å [4 more Ge at 2.87 Å]. Ge3 has 1 Ni at 2.27 Å, 2 Ge at 2.48 Å and 6 Y (4 at 3.04 and 2 at 3.19 Å).", "Formation energy: −0.636 eV per atom, from hcp Y (space group P6_3/mmc, ferromagnetic in r²SCAN+D3, unlike the real metal; the moments lower it by about 40 meV per atom), ferromagnetic fcc Ni (space group Fm-3m) and Ge (space group Fd-3m).", "Magnetism: no moments. No lower state came from starting with parallel or opposed spins.", "Band gap (r²SCAN+D3): none, so it is a metal. The density of states at the Fermi level, averaged over about 0.1 eV, is 0.25 per eV per atom."]}, "run_times": {"this_calculation": ["r²SCAN+D3 single point, 10 runs (10 atoms): from 11 s (243 k-points, light settings) to 29 s (243 k-points, spin-polarised, light settings) on 4 vCPUs (AMD EPYC), summing to 2.8 min.", "r²SCAN+D3 single point, 4 runs (20 atoms, spin-polarised, light settings): from 18 s (144 k-points) to 27 s (135 k-points) on 16 vCPUs, summing to 84 s.", "r²SCAN+D3 relaxation (10 atoms, 243 k-points, 6 steps): 7 s on 16 vCPUs (AMD EPYC).", "r²SCAN+D3 single point with band energies (10 atoms, 240 k-points, bands at 254 k-points): 12 s on 16 vCPUs (AMD EPYC).", "s-dftd3, D3 dispersion energies at several volumes (10 atoms): 2 s on 4 vCPUs (AMD EPYC).", "Together these used 39 vCPU-minutes."]}}